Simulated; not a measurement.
{"property": "how strain changes a point defect's energies", "host": "fluorite-type NiSi2", "formula": "NiSi2", "defect": "Pt on a site of Ni", "symbol": "Pt_Ni", "method": "Plane-wave PAW DFT, in a supercell of 96 sites with 6×6×6 k-points, Methfessel–Paxton smearing of 0.2 eV and the defect's own symmetry, at 0 K and without vibrations, dispersion or spin–orbit coupling. It started on that site and was rattled and relaxed, and no other site was searched. PBEsol relaxed the atoms to 0.005 eV/Å without strain, and to 0.01 at each strain of the series. r²SCAN and RPBE each moved the atoms again, without strain. Each method has its own lattice and elastic constants, and its cutoff's middle is 390 eV in PBEsol, 570 eV in r²SCAN and 390 eV in RPBE. Each relaxed cell was searched for lower electronic states of that symmetry. A strained one starts from the unstrained structure and magnetic order, so another form may come lower under strain. Dipoles come from the stress less the perfect supercell's, averaged over the defect's own symmetry.", "known_error": "On about 4×4×4 k-points the main method (PBEsol, or RPBE in Fe, Co and Ni) missed 63 measured volumes of solutes and vacancies in elemental metals by just over 25% of their mean size on average, with every clear sign right, which narrowly fails a mark that was set beforehand. It was worst in iron and for both vacancies that were checked, whose contractions came out about twice the measured ones. No compound was checked. The series' departures from straight lines depend on the k-mesh, and are unsure.", "definitions": "Strain and stress are positive in tension. The conventional cell's a lies along x and its b in the plane of x and y, and tensors are listed as xx, yy, zz, yz, xz and xy. The elastic dipole is minus the formation energy's slope in the strain, with the atoms' chemical potentials fixed. The relaxation volume is that energy's slope in the pressure, where 1 Å³ is 6.24 meV/GPa. It's the crystal's change of volume at a fixed number of sites. An atom's listed neighbours are only its nearest, and may leave out bonds that are over about a tenth longer. Under biaxial strain the crystal is a film on the named plane with a free face, and under uniaxial stress a bar along the named direction with free sides, both by linear elasticity.", "notes": [], "host_crystal": {"space_group": "Fm-3m", "a_b_c_Å": {"PBEsol": [5.39, 5.39, 5.39], "r²SCAN": [5.386, 5.386, 5.386], "RPBE": [5.479, 5.479, 5.479]}, "volume_per_atom_Å3": {"PBEsol": 13.05, "r²SCAN": 13.02, "RPBE": 13.7}, "bulk_modulus_GPa": {"PBEsol": 160, "r²SCAN": 162, "RPBE": 138}, "elastic_constants_in_PBEsol_GPa": {"C11": 198, "C12": 141, "C44": 81}}, "structure_in_PBEsol": {"point_group_within_0.04_Å": "m-3m", "in_words": "One Pt has 8 Si at 2.45 Å, and lies on a site of Ni, which in the perfect crystal has 8 neighbours at a mean 2.33 Å.", "nearest_atoms_Å": ["Pt 0.00 0.00 0.00", "Si 1.42 1.42 1.42", "Si -1.42 1.42 -1.42", "Si -1.42 -1.42 1.42", "Si -1.42 -1.42 -1.42", "Si 1.42 1.42 -1.42", "Si 1.42 -1.42 1.42", "Si 1.42 -1.42 -1.42", "Si -1.42 1.42 1.42"]}, "Bader_charges_and_volumes_in_PBEsol": "Pt -2.10 e and 22.6 Å³; the perfect host's Ni -0.98 e and 13.4 Å³; the perfect host's Si +0.49 e and 12.9 Å³", "elastic_dipole_eV": {"PBEsol": [9.1, 9.1, 9.1, 0.0, 0.0, 0.0], "r²SCAN": [9.7, 9.7, 9.7, 0.0, 0.0, 0.0], "RPBE": [8.0, 8.0, 8.0, 0.0, 0.0, 0.0]}, "relaxation_volume_Å3": {"PBEsol": 9.0, "r²SCAN": 9.6, "RPBE": 9.3}, "slopes_of_the_formation_energy": {"meV_per_%_of_biaxial_strain": {"(0 0 1)": {"PBEsol": -52, "r²SCAN": -60, "RPBE": -46}}, "meV_per_%_of_strain_under_uniaxial_stress": {"[1 0 0]": {"PBEsol": -15, "r²SCAN": -18, "RPBE": -14}}}, "agreement_of_the_methods": "Each of the defect's volumes and slopes has 3 methods. Of the 3 that aren't close to zero, they agree on every sign, and their range is a median 22% of the largest size.", "series_in_PBEsol": {"hydrostatic_pressure": {"volume_change_%": [-1.5, 0.0, 1.5], "pressure_GPa": [2.49, 0.0, -2.32], "defect": {"change_in_formation_energy_meV": [140, 0, -132], "mean_distance_from_Pt_to_its_8_nearest_Si_Å": [2.443, 2.454, 2.466]}}, "biaxial_strain_on_(0 0 1)": {"strain_%": [-2.0, -1.0, 0.0, 1.0, 2.0], "stress_GPa": [-3.0, -1.44, 0.0, 1.37, 2.76], "volume_change_per_unit_strain": 0.57, "defect": {"change_in_formation_energy_meV": [103, 51, 0, -54, -113], "mean_distance_from_Pt_to_its_8_nearest_Si_Å": [2.445, 2.45, 2.454, 2.458, 2.462]}}, "uniaxial_stress_along_[1 0 0]": {"strain_%": [-1.0, 0.0, 1.0], "stress_GPa": [-0.8, 0.0, 0.81], "volume_change_per_unit_strain": 0.17, "defect": {"change_in_formation_energy_meV": [14, 0, -16], "mean_distance_from_Pt_to_its_8_nearest_Si_Å": [2.453, 2.454, 2.455]}}}, "run_times": ["PBEsol relaxation, in the DFT code (96 atoms): 25 s on 16 vCPUs (AMD EPYC).", "PBEsol relaxation and search for lower states of the perfect supercell, in the DFT code (96 atoms): 55 s on 16 vCPUs (AMD EPYC).", "PBEsol relaxation and search for lower states, in the DFT code (96 atoms): 98 s on 16 vCPUs (AMD EPYC).", "PBEsol relaxations and searches for lower states under strain of the perfect supercell, in the DFT code, 3 runs (96 atoms): 97 to 246 s each on 16 vCPUs (AMD EPYC).", "PBEsol relaxations and searches for lower states under strain, in the DFT code, 3 runs (96 atoms): 324 to 513 s each on 16 vCPUs (AMD EPYC, Intel Xeon).", "r²SCAN relaxation and search for lower states of the perfect supercell, in the DFT code (96 atoms): 91 s on 16 vCPUs (AMD EPYC).", "r²SCAN relaxation and search for lower states, in the DFT code (96 atoms): 773 s on 16 vCPUs (Intel Xeon).", "RPBE relaxation and search for lower states of the perfect supercell, in the DFT code (96 atoms): 55 s on 16 vCPUs (AMD EPYC).", "RPBE relaxation and search for lower states, in the DFT code (96 atoms): 84 s on 16 vCPUs (Intel Xeon)."]}